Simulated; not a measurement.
{"step": "Al(CH3CH(CH2)CH3)3* → Al(CH3CH(CH2)CH3)2* + CH3CH(CH2)CH3*", "covered_by": "acac*, 2 in the cell, or 1.2 a nm²", "abbreviations": {"CH3CH(CH2)CH3": "isobutyl, C4H9", "acac": "acetylacetonate, C5H7O2"}, "face": "NiAl(110)", "about": "Part of a network of reactions for the thermal atomic layer deposition of NiAl on itself. The slab was cut from the crystal at rev-vdW-DF2's lattice (a = 2.881 Å), and is 6.2 Å thick, with its lowest 50% of atoms held and Al and Ni outermost. In rev-vdW-DF2 it had the lowest surface energy of 8 endings of 5 low-index faces that aren't polar, each in its smallest cell, at chemical potentials midway between those of the film's equilibria with its two neighbouring solids. In rev-vdW-DF2's tests of this slab with Cl, CO and an adatom, a finer k-mesh than the energies' moved an energy of adsorption by up to 0.02 eV (1.2%), a wider cell (where the site was the same) by 0.01 eV (1.1%), and more held layers by 0.04 eV (2.9%), where the percentages are of those energies' mean size.", "method": "Plane-wave PAW DFT in our DFT code. rev-vdW-DF2 made the structures and vibrations, from starts that learned potentials proposed, and r²SCAN+rVV10, optB88-vdW and RPBE are single points on those structures. optB88-vdW is close kin to rev-vdW-DF2, so their agreement shows little. RPBE has no dispersion, so it binds large fragments too weakly, to the slab and to each other. A star marks what is adsorbed. Energies are electronic, with no zero-point energy unless they say so. PET-MAD ran with D3 dispersion. The slab is Al56Ni56, with its lowest 56 atoms held, in a cell of 1.64 nm² by 25 Å, with a dipole correction. Its k-mesh is 2×2 shifted for structures and 3×3 for energies, which are extrapolated from a Gaussian smearing of 0.2 eV. Each energy had a search for lower electronic states. rev-vdW-DF2's also tested for a magnet, and the other methods have spin only where it found one. In a bond or a structure the slab's atoms are marked (s) and the layer's (l), and z is from the slab's highest atom under the layer alone. Atoms count as bonded within 1.22 times the sum of their covalent radii plus 0.1 Å, and hollows of different stacking aren't told apart. Wavenumbers are with the slab held still, so by the reduced mass the stretch of a bond to one of its atoms is too low, by up to about half where that atom is much the lighter. The layer is held still too, so the stretch of a heavy atom's bond to one of its light atoms can be several times too low. The layer's copies are spectators, and whatever the equation names is added to them. Every structure has that same count, which stay whole on the slab but are arranged anew, and its energy is taken against the layer alone, as its own search arranged it, which needn't be the lowest way. What is added can squeeze the spectators into the rest of a small cell, which can cost more than on a wide face at this coverage. Only a metal atom that is added, bare or in a complex, may bond to spectators, and not if one of its ligands is their like. Any other bond to one counts as another species, and so as another step. Whether such a layer would form, or last at a process's temperature, isn't tested here. Each reactant and product is at its lowest found, in a cell of its own with the whole layer. But Al(CH3CH(CH2)CH3)3* was sought by landing the free molecule, so a lower form may lie behind a barrier. A path may pass through such a form, and the values still count from the given one.", "the_layer_alone_in_rev-vdW-DF2": {"copies_by_their_bonds": {"O to 1 Al (×2)": 2}}, "search": "The learned potential PET-MAD began 18 scans and 40 guesses with the bonds half made, tried tops in 64 further arrangements of the spectators, and refined the lowest. DFT tried 3 of its lowest paths, and a lower one may exist. Moves between sites, of the spectators too, are taken to be faster than the step.", "known_errors": ["Against 15 barriers of small molecules on Ru, Rh, Ir and NiAl, derived from measurements (three are those of functionals that match molecular beams, one of them RPBE), the mean absolute error was 0.41 eV (46% of the mean size) in rev-vdW-DF2, 0.50 (55%) in r²SCAN+rVV10, 0.35 (39%) in optB88-vdW and 0.16 (18%) in RPBE. On average rev-vdW-DF2 put the 7 from the gas 0.56 eV (77%) too low, the 5 splittings on the surface 0.29 eV (31%) too low and the 3 recombinations 0.28 eV (22%) too high. In rev-vdW-DF2, 29 differences between them of over 0.2 eV (0.87 on average) were 58% off, and 86% had the right sign. So rev-vdW-DF2 missed our pass mark (0.2 eV and 25%, with differences under 50% off and 85% right in sign). RPBE met it. Trends between faces are barely tested. No measured case had a halogen, a precursor or a large ligand, or was on Mo or a silicide.", "In all 26 whole reactions that were checked against tabulated enthalpies (of metal halides, carbonyls and RuO₄), all four methods put the way from the gaseous precursor to the film too far uphill, by a mean 1.6 to 1.9 eV a molecule (47% to 57% of the mean size). Their spread doesn't show this error, and how it's shared among the steps is unknown.", "That check is of clean faces. Among spectators only two values were checked, water's binding among O on Ru and CO's barrier to burning among O on Rh (with 0.44 of a layer, against the measured 0.5), and the mean absolute error was 0.18 eV (20% of the mean size) in rev-vdW-DF2, 0.33 (37%) in r²SCAN+rVV10, 0.18 (21%) in optB88-vdW and 0.27 (30%) in RPBE. These are too few for a pass.", "A lower arrangement may exist. A fragment that is no step's reactant has seldom had such a start.", "Of 161 random states and tops on covered faces, a search twice as long from another seed found one lower by over 0.1 eV for 29 (18%), by 1.12 eV at most, and only a higher one for 25. It found one for 1 of the 2 that had none.", "In 14 random cases with no spin in the narrower cells, VASP's r²SCAN+rVV10 gave the saddles' heights over their two ends within 0.008 eV of this program's on average (1.0% of their mean size), and 0.04 eV at worst."], "outcome": "The top is a saddle that was converged on DFT's forces, with a negative curvature along its mode. DFT relaxations from its two sides gave the structures before and after it. Those could stop at 0.05 eV/Å, so either may be a shelf and no true minimum. The Al–C distance is already 2.58 Å in the minimum before this saddle, which is past what counts as a bond. DFT also followed that first stretch, and its top lies 0.01 eV lower in rev-vdW-DF2, though that is no converged saddle.", "top_above_the_reactants_eV": {"covered": {"rev-vdW-DF2": 0.23, "r²SCAN+rVV10": 0.23, "optB88-vdW": 0.22, "RPBE": -0.48, "range": "0.71 eV, 245% of their mean size (0.01 eV without RPBE)"}}, "top_above_the_free_molecule_eV": {"covered": {"rev-vdW-DF2": -1.08, "r²SCAN+rVV10": -1.26, "optB88-vdW": -1.27, "RPBE": 1.24, "range": "2.51 eV, 207% of their mean size (0.19 eV without RPBE)", "signs": "differ, but only by RPBE's"}, "clean": {"rev-vdW-DF2": -1.17, "r²SCAN+rVV10": -1.33, "optB88-vdW": -1.23, "RPBE": 0.86}}, "rise_of_the_top_from_the_clean_face_eV": {"rev-vdW-DF2": 0.08, "r²SCAN+rVV10": 0.07, "optB88-vdW": -0.04, "RPBE": 0.38, "range": "0.42 eV, 295% of their mean size (0.12 eV without RPBE)", "signs": "differ"}, "entrance": "PET-MAD pressed the molecule through the layer onto the slab and lifted it off in several ways, and DFT relaxed only the highest point of the lowest one or two, with the height of its centre held and springs that keep its bonds from stretching far, which can raise it. A point whose layer then moved by over 0.8 Å is passed over, so the easiest way in may be lower. It lay 5.8 Å from the slab, and at -0.21 eV against the free molecule in rev-vdW-DF2. So no clear barrier over the gas was seen, but the potential may hide one further in. The layer moved by up to 0.3 Å in that relaxation, so a point further in may lie higher.", "rates": {"about": "By transition-state theory, at kT/h over the highest in free energy of the top and the two sides, with no tunnelling, diffusion or count of equivalent paths. Where two fragments meet, a constant is per site, and is to be multiplied by both coverages. The adsorbate's atoms vibrate harmonically on a rigid slab, with imaginary modes and those under 50 cm⁻¹ raised to that, which understates the entropy of what is loosely bound. They leave out the layer's own vibrations and the entropy of its arrangements. The products apart have no energy here, so no rise to them is counted.", "°C": [200, 300, 400], "forward": {"rev-vdW-DF2_zero_point_change_to_the_top_eV": -0.02, "rev-vdW-DF2_prefactor_over_the_top_at_300_°C_per_s": "5.3e+12", "log10_rate_constant_per_s": {"rev-vdW-DF2": [10.5, 10.9, 11.2], "r²SCAN+rVV10": [10.5, 10.9, 11.2], "optB88-vdW": [10.6, 11.0, 11.3], "RPBE": [13.0, 13.1, 13.1], "range": [2.5, 2.2, 1.9], "range_without_RPBE": [0.1, 0.1, 0.1]}}, "from_the_gas": {"about": "Of an ideal gas that is trapped at every collision, and then either leaves or takes this step, on 15 sites a nm². It assumes a free way to where the path begins, which may be a ready hole in the layer, so the real chance may be orders of magnitude lower.", "collisions_per_site_and_s_at_10_Pa": [5700.0, 5200.0, 4800.0], "log10_chance_per_collision_if_the_way_in_is_free": {"rev-vdW-DF2": [0.0, 0.0, 0.0], "r²SCAN+rVV10": [0.0, 0.0, 0.0], "optB88-vdW": [0.0, 0.0, 0.0], "RPBE": [-25.5, -22.1, -19.6], "range": [25.5, 22.1, 19.6], "range_without_RPBE": [0.0, 0.0, 0.0]}}}, "in_rev-vdW-DF2": {"apart": {"Al(CH3CH(CH2)CH3)3*": "Al to 1 Al and 1 Ni; C to 1 Al"}, "along_the_path": {"before": {"eV_against_the_top_on_the_structures_mesh": -0.01, "parting_Al1–C15_Å": 2.58, "bonded": "Al to 2 Al and 2 Ni; C to 1 Ni"}, "top": {"eV_against_the_top_on_the_structures_mesh": 0.0, "parting_Al1–C15_Å": 2.91, "bonded": "Al to 2 Al and 1 Ni; C to 1 Ni"}, "after": {"eV_against_the_top_on_the_structures_mesh": -0.02, "parting_Al1–C15_Å": 3.66, "bonded": "Al to 1 Ni; C to 1 Al and 1 Ni"}}, "at_the_top": {"bonds_to_the_slab_Å": {"Al1–Ni(s)": [2.39], "Al1–Al(s)": [3.12, 3.14], "C15–Ni(s)": [2.07]}, "own_bonds_Å": {"Al1–C2": 2.02, "C2–C5": 1.53, "C5–C7": 1.53, "C5–C11": 1.53, "C15–C18": 1.55, "C18–C20": 1.53, "C18–C24": 1.53, "Al1–C28": 2.03, "C28–C31": 1.54, "C31–C33": 1.53, "C31–C37": 1.53}, "bader_charge_e": 0.09, "bader_charges_e": {"Al1": 1.99, "C2": -0.66, "C5": 0.07, "C7": 0.02, "C11": 0.01, "C15": -0.24, "C18": 0.07, "C20": 0.01, "C24": 0.01, "C28": -0.65, "C31": 0.09, "C33": 0.02, "C37": 0.02}, "work_function_eV": {"the_layer_alone": 3.7, "with_it": 3.64}, "wavenumbers_cm-1": "35 42 51 55 64 75 77 89 97 97 98 111 116 134 143 155 191 221 229 232 247 257 266 288 300 327 337 346 366 377 391 411 460 514 529 560 591 610 646 792 794 808 882 895 897 922 936 939 941 945 947 993 1012 1014 1019 1047 1053 1144 1152 1153 1156 1157 1166 1188 1193 1197 1274 1287 1289 1296 1310 1319 1335 1339 1344 1348 1353 1358 1365 1371 1384 1419 1424 1427 1433 1434 1438 1440 1445 1445 1448 1450 1455 2732 2806 2811 2834 2860 2884 2886 2893 2898 2898 2912 2914 2926 2928 2937 2956 2958 2969 2975 2976 2980 2984 2989 2993 3003 3007 3010", "to_the_nearest_spectators_Å": ["H16–H(l) 2.33", "H14–C(l) 2.70"], "structure_Å": "Al1 0.00 0.00 1.98; C2 -1.13 1.21 3.15; H3 -2.19 1.02 2.88; H4 -1.01 0.83 4.18; C5 -0.90 2.73 3.16; H6 -1.11 3.12 2.14; C7 -1.89 3.42 4.11; H8 -1.73 3.09 5.14; H9 -1.75 4.52 4.08; H10 -2.93 3.20 3.82; C11 0.53 3.11 3.52; H12 0.78 2.80 4.55; H13 1.27 2.64 2.84; H14 0.67 4.20 3.46; C15 -2.05 -2.06 2.00; H16 -1.39 -2.95 2.14; H17 -1.60 -1.32 2.70; C18 -3.44 -2.39 2.59; H19 -4.09 -2.79 1.78; C20 -3.33 -3.51 3.64; H21 -2.91 -4.42 3.20; H22 -2.68 -3.20 4.48; H23 -4.32 -3.75 4.05; C24 -4.13 -1.17 3.18; H25 -5.16 -1.41 3.50; H26 -3.58 -0.78 4.06; H27 -4.21 -0.34 2.45; C28 1.26 -1.31 2.89; H29 2.25 -1.10 2.45; H30 1.00 -2.31 2.48; C31 1.44 -1.44 4.42; H32 2.16 -2.26 4.60; C33 0.15 -1.83 5.14; H34 0.34 -2.01 6.21; H35 -0.28 -2.75 4.72; H36 -0.62 -1.04 5.06; C37 2.04 -0.16 5.01; H38 1.35 0.69 4.91; H39 2.26 -0.29 6.09; H40 2.98 0.11 4.50; Al(s) -1.86 1.20 -0.22; Al(s) 0.53 -2.14 -0.25; Ni(s) 0.51 0.36 -0.32; Ni(s) -1.86 -1.36 0.07; H(l) 0.10 -4.67 2.61; C(l) 2.85 5.61 2.72"}}, "notes": ["Where a top lies below the reactants or the products, the barrier is only the rise to the higher of those.", "In RPBE the reactant lies above the free molecule at this structure, so barriers and rates from that state mean little there."], "doubts": ["Some of these results are doubtful; see the notes after them."], "notes_on_the_results": {"doubts": ["On a rigid slab the saddle has no imaginary mode, so its lowest one is left out of the rates."]}, "run_times": ["a search for a fragment's layers with the learned potential PET-MAD (224 atoms): 5,037 s on 16 vCPUs (AMD EPYC).", "anneals by molecular dynamics, and relaxations with a learned potential, and not DFT (140 atoms): 104 s on one shared H100.", "relaxations with a learned potential, and not DFT (140 atoms): 3 s on one shared H100.", "rev-vdW-DF2 relaxation of a slab in our DFT code, 4 runs (140 atoms): 258 to 524 s each on 16 vCPUs (AMD EPYC).", "rev-vdW-DF2 single point on a slab in our DFT code, with a search for lower electronic states, 4 runs (140 to 180 atoms): 86 to 882 s each on 16 vCPUs (AMD EPYC, Intel Xeon).", "a search for a fragment's poses with the learned potential PET-MAD (152 atoms): 2,747 s on 16 vCPUs (AMD EPYC).", "a search for a step's saddles with the learned potential PET-MAD, 2 runs (152 to 180 atoms): 1,728 to 3,641 s each on 16 vCPUs (AMD EPYC, Intel Xeon).", "a search for a fragment's poses among spectators with the learned potential PET-MAD (180 atoms): 3,819 s on 16 vCPUs (Intel Xeon).", "rev-vdW-DF2 search for a saddle and its ends in our DFT code, with the learned potential PET-MAD choosing the steps, 2 runs (180 atoms): 2,009 to 17,213 s each on 16 vCPUs (Intel Xeon).", "r²SCAN+rVV10 single point on a slab in our DFT code, with a search for lower electronic states, 2 runs (140 to 180 atoms): 461 to 670 s each on 16 vCPUs (Intel Xeon).", "optB88-vdW single point on a slab in our DFT code, with a search for lower electronic states, 2 runs (140 to 180 atoms): 74 to 240 s each on 16 vCPUs (AMD EPYC, Intel Xeon).", "RPBE single point on a slab in our DFT code, with a search for lower electronic states, 2 runs (140 to 180 atoms): 121 to 157 s each on 16 vCPUs (Intel Xeon).", "rev-vdW-DF2 force constants of an adsorbate by finite differences in our DFT code, 7 runs (180 atoms): 878 to 2,116 s each on 16 vCPUs (AMD EPYC, Intel Xeon)."]}